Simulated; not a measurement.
{"formula": "MgAu2Zn", "space_group": "P6_3/mmc", "property": "plasma frequency and Fermi velocity", "method": {"name": "r²SCAN", "program": "The DFT code and BoltzTraP2 26.3.1", "known_error": "In our tests on 28 metals, its plasma frequencies missed the measured ones by 13% in the median and were mostly too high, most of all in the magnets Fe and FeSn, at 1.7 and 2.6 times the measured."}, "notes": ["BoltzTraP2 interpolated the bands from 135 irreducible k-points. The sums over the Fermi surface are at 300 K, without spin–orbit coupling. The plasma frequency is Drude's, unscreened. All electrons are taken to have one mean free path λ, which isn't calculated. Correlations that make electrons heavier are left out."], "structure": {"cell": {"a": 4.378, "c": 8.602}, "sites": [["Mg", "2c", "1/3", "2/3", 0.25], ["Au", "4f", "1/3", "2/3", 0.5888], ["Zn", "2a", 0, 0, 0]], "relaxed_in": "r²SCAN", "starting_structure": "a calculated one from the Open Quantum Materials Database"}, "values": {"plasma_frequency_eV": 7.08, "rms_fermi_velocity_1e5_m_per_s": 10.0, "resistivity_times_mean_free_path_1e-16_ohm_m2": 10.4, "lowest_plasma_frequency_eV": 6.2, "highest_plasma_frequency_eV": 7.48, "resistivity_times_mean_free_path_along_best_axis_1e-16_ohm_m2": 9.54, "resistivity_times_mean_free_path_along_worst_axis_1e-16_ohm_m2": 12.7}, "ground_state": {"method": "r²SCAN", "program": "dft", "energy_above_hull_meV_per_atom": 0, "magnetic_order": "none"}, "notes_on_the_results": {"notes": ["The plasma frequency is 7.48 eV in the ab plane and 6.20 along c, with a root mean square of 7.08. On their own k-mesh, these sums have 0.34 states per eV and atom at the Fermi level.", "The resistivity times λ is 9.54 × 10⁻¹⁶ Ω m² in the ab plane and 12.7 along c, with a harmonic mean of 10.4."]}, "run_times": {"this_property": ["r²SCAN single point with band energies, 2 runs (8 atoms, 405 k-points): 17 s (bands at 64 k-points) and 25 s (bands at 135 k-points) on 4 vCPUs (Intel Xeon).", "r²SCAN single point with band energies (8 atoms, 405 k-points, bands at 320 k-points): 7 s on 16 vCPUs (AMD EPYC).", "BoltzTraP2, band interpolation and Boltzmann transport, 2 runs (8 atoms, 5 bands): 8 s (135 irreducible k-points) and 10 s (64 irreducible k-points) on 4 vCPUs (AMD EPYC).", "Together these used 5.9 vCPU-minutes."]}}